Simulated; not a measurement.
{"material": "amorphous Si₅₉P₂₅Al₁₆ oxide", "nominal_atomic_percent": {"Al": 5.25, "O": 67.16, "P": 8.21, "Si": 19.38}, "how_its_cells_were_made": "The learned potential PET-MAD-S 1.6 cooled 6 melts of about 102 atoms (starting temperature 4200 to 4500 K) at 92 to 99 K/ps, with its pressure corrected to DFT's, to 45% of their starting temperature, and then to 300 K in a few ps. VASP, in r²SCAN+rVV10 without spin, then relaxed each glass's atoms and volume at 0 K. Springs kept the hot anions from pairing. So fast a quench leaves more disorder than a real glass has, and the composition may really crystallise or unmix.", "cell": "Number 3 of 5. One cell's values scatter about the glass's.", "atoms_in_the_cell": {"Al": 5, "O": 70, "P": 9, "Si": 20}, "structure": {"method": "A learned potential's quench, last relaxed in r²SCAN+rVV10 by our DFT code.", "cubic_cell_side_angstrom": 11.558, "positions_angstrom": {"Al": [[0.05, 0.16, 1.14], [4.22, 0.84, 2.61], [1.85, 5.49, 9.72], [2.05, 8.54, 6.51], [7.98, 7.87, 5.43]], "O": [[4.82, 11.44, 6.26], [0.59, 7.9, 5.83], [6.94, 3.82, 1.23], [8.99, 11.12, 4.59], [7.25, 9.11, 4.34], [4.16, 2.61, 5.17], [8.9, 8.68, 11.51], [11.42, 8.99, 3.78], [2.28, 4.23, 4.96], [7.48, 10.57, 0.51], [3.04, 6.62, 9.2], [2.58, 3.91, 9.38], [7.95, 6.26, 10.7], [8.88, 9.51, 2.33], [2.81, 9.98, 5.77], [7.31, 6.37, 4.92], [9.65, 5.94, 7.79], [1.31, 8.61, 10.67], [7.34, 10.95, 6.69], [3.32, 7.36, 6.64], [9.68, 2.68, 7.77], [9.23, 5.12, 1.06], [4.42, 2.62, 8.33], [9.86, 0.16, 6.97], [2.49, 8.77, 3.09], [1.68, 3.86, 2.4], [0.31, 0.9, 8.49], [7.11, 8.5, 9.6], [8.43, 3.57, 10.7], [5.43, 2.07, 3.15], [3.0, 7.61, 0.83], [1.49, 9.07, 8.06], [4.2, 4.24, 3.24], [1.25, 5.99, 11.25], [1.47, 2.02, 4.24], [2.61, 0.89, 5.98], [7.28, 11.46, 2.8], [0.55, 5.54, 8.51], [11.07, 6.45, 4.03], [0.53, 0.45, 11.0], [8.1, 1.73, 5.89], [11.19, 10.17, 9.51], [5.96, 0.58, 8.57], [5.45, 6.94, 8.19], [3.97, 4.89, 7.47], [0.53, 7.91, 1.48], [5.32, 0.15, 1.31], [5.48, 9.59, 7.98], [9.99, 10.92, 0.63], [0.13, 1.67, 1.93], [10.93, 7.64, 9.16], [6.06, 2.51, 10.42], [6.45, 7.97, 0.55], [2.31, 3.01, 7.08], [2.79, 1.51, 2.0], [7.49, 1.42, 0.74], [0.9, 10.5, 1.93], [8.34, 4.38, 3.45], [10.34, 5.39, 10.17], [4.94, 7.53, 2.48], [9.87, 0.7, 9.63], [2.66, 6.25, 3.14], [7.05, 2.94, 8.01], [8.35, 4.28, 6.1], [5.09, 5.79, 0.58], [7.51, 8.18, 7.04], [7.04, 6.25, 2.17], [6.17, 3.93, 4.74], [3.88, 11.41, 4.01], [9.7, 8.18, 5.3]], "P": [[5.78, 6.78, 1.38], [8.91, 9.92, 0.85], [10.72, 6.11, 8.77], [5.01, 3.22, 4.05], [3.47, 11.3, 5.48], [6.82, 0.19, 1.36], [11.34, 0.1, 9.76], [3.29, 3.64, 8.07], [11.07, 7.73, 4.74]], "Si": [[0.55, 8.78, 9.27], [6.4, 8.24, 8.14], [9.03, 5.08, 11.01], [7.59, 4.84, 4.81], [2.46, 2.59, 5.43], [7.93, 4.88, 1.99], [3.91, 6.56, 7.87], [7.19, 2.89, 11.51], [1.49, 7.46, 0.24], [3.28, 7.53, 2.41], [8.28, 2.95, 6.95], [10.27, 1.24, 8.07], [8.56, 0.18, 6.01], [0.94, 9.06, 2.58], [1.47, 2.24, 2.61], [8.08, 10.21, 3.62], [7.56, 7.79, 10.92], [2.57, 4.69, 3.45], [5.89, 11.01, 7.39], [5.9, 2.17, 8.84]]}}, "density": {"method": "The volume that VASP's r²SCAN+rVV10 gave after the learned potential's quench.", "known_error": "It was 4% from the measured density (root mean square) in 45 oxide glasses and dense films.", "g_per_cm3": 2.25}, "thermal_conductivity": {"method": "Calculated by the harmonic theory of Allen and Feldman, in r²SCAN+rVV10 without spin, by our plane-wave PAW DFT code. That relaxed the cell's atoms again at its volume, to 0.003 eV/Å, and found its force constants by perturbation theory, at 500 eV and Γ. They were interpolated to 4×4×4 wavevectors, with the long-ranged forces of the Born charges. A mode's diffusivity sums its couplings to the others by the heat flux, and we gave that sum's delta function a Gaussian's standard deviation of 1.5 meV, which is four spacings of the lower half of the modes. The modes have Bose–Einstein statistics, and the structure is frozen at every temperature. Anharmonicity, the long free paths of sound waves, any electrons' heat and a film's interfaces are left out.", "known_error": "It usually reads low, and it failed its check on films. For about 55 bulk oxide glasses at room temperature, it gave a median 0.8 of the measured value, and 0.65 to 1.1 for eight in ten. About a quarter of those were measured as diffusivities, which we multiplied by our own heat capacities. For 19 oxide and nitride films the median was 0.8 too, but that range was 0.5 to 1.6, and it predicted the changes between one laboratory's films no better than assuming none. In–Zn and In–Ga–Zn oxides read 0.45 to 0.75, and no oxide of Hf or Zr could be checked. Other temperatures are nearly unchecked, and the cold values can be much lower still, as Si₃N₄'s was at 100 K.", "at_300_k_w_per_m_k": 0.747, "along_x_y_and_z_at_300_k_w_per_m_k": [0.629, 0.832, 0.781], "by_temperature_w_per_m_k": {"100 K": 0.4, "150 K": 0.534, "200 K": 0.627, "250 K": 0.695, "300 K": 0.747, "400 K": 0.821, "500 K": 0.868, "600 K": 0.9}}, "dielectric_response": {"method": "Perturbation theory in r²SCAN+rVV10 by our DFT code, on a shifted 2×2×2 mesh, with the ions' part from the harmonic modes at Γ. One soft mode can dominate that part in a cell.", "known_error": "These weren't themselves checked against measurements. In 356 oxide cells both constants were a median 2% above those of a method in VASP, whose static constant erred by about 25% against measured oxides. That one was 1.6 to 1.8 times too high for five of nine films with much La or Zr, and only 0.4 to 0.6 of the four highest measured constants, those of Nb₂O₅, SrTa₂O₆, LaLuO₃ and a bismuth borate.", "electronic_dielectric_constant": 2.16, "static_dielectric_constant": 3.99, "mean_born_charges_e": {"Al": 2.74, "O": -1.54, "P": 3.4, "Si": 3.16}}, "notes_on_the_results": {"remarks": ["One melt gave no relaxation. The relaxation stalled."]}, "run_times": ["r²SCAN+rVV10 relaxation, perturbation theory with a field and Allen–Feldman sums in our DFT code (104 atoms): 466 s on 16 vCPUs (AMD EPYC)."]}